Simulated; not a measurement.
{"formula": "Mg3HfIr4", "space_group": "P4/mmm", "property": "relaxed structure and formation energy", "method": {"name": "r²SCAN", "program": "our DFT code", "known_error": "On alloys and other crystals with few anions or none in our tests, it missed measured formation enthalpies by 0.05 eV per atom and volumes by 1.5% on average. Its competing phases and elements may have used any of our builds. Put on one zero, their energies agreed within 0.13 meV per atom in nine of ten, but about one magnetic run in fifty ended in another state."}, "notes": ["A learned potential took the relaxation's first steps, and DFT finished it. No distortion of lower symmetry was looked for, except any that an order of spins or orbitals brings, so the crystal may be unstable against one.", "The values with spin–orbit coupling rest on a further run, with no atom moved. All the others leave it out. In our tests on six compounds, our DFT code and VASP differed by 0.01 eV per atom on average in the coupling's effect on the formation energy.", "The hull is built from a list of measured and predicted phases of these elements, in the same method. Most of those were relaxed by a learned potential and then loosely by DFT, which in a few left the potential's cell as it was.", "In our tests the cohesive energies of 22 transition metals missed by 0.4 eV per atom on average, and a compound carries its elements' errors in proportion.", "The states at the Fermi level are averaged over about 0.1 eV.", "A label such as Mg1 counts that element's sites, in the structure's order.", "The formation energy is relative to hcp Mg, hcp Hf and fcc Ir.", "Our list of phases has no other structure of this formula, so none was compared."], "structure": {"cell": {"a": 4.428, "c": 6.261}, "sites": [["Mg", "1a", 0, 0, 0], ["Mg", "1b", 0, 0, 0.5], ["Mg", "1c", 0.5, 0.5, 0], ["Hf", "1d", 0.5, 0.5, 0.5], ["Ir", "4i", 0, 0.5, 0.2461]], "relaxed_in": "r²SCAN", "before_relaxation": {"source": "a calculated one from the Alexandria database", "space_group": "P4/mmm", "cell": {"a": 4.459, "c": 6.319}, "sites": [["Mg", "1a", 0, 0, 0], ["Mg", "1b", 0, 0, 0.5], ["Mg", "1c", 0.5, 0.5, 0], ["Hf", "1d", 0.5, 0.5, 0.5], ["Ir", "4i", 0, 0.5, 0.2465]]}}, "values": {"formation_energy_eV_per_atom": -0.649, "energy_above_hull_meV_per_atom": 9, "cohesive_energy_eV_per_atom": 5.65, "band_gap_eV": 0.0, "states_at_fermi_level_per_eV_per_atom": 0.32, "unenhanced_sommerfeld_coefficient_mJ_per_K2_per_mol_of_atoms": 0.75, "density_g_per_cm3": 13.8, "volume_Å3_per_atom": 15.34, "magnetic_order": "none", "formation_energy_with_spin_orbit_eV_per_atom": -0.628, "band_gap_with_spin_orbit_eV": 0.0, "states_at_fermi_level_with_spin_orbit_per_eV_per_atom": 0.33, "dimensions_of_bonding": 3, "is_polar": false, "nearest_neighbours_Å": {"Mg–Ir": 2.7, "Hf–Ir": 2.73}, "neighbours": {"Mg1": "8 Ir at 2.70 Å and 6 Mg at 3.13 Å", "Mg2": "8 Ir at 2.73 Å, 2 Mg at 3.13 Å and 4 Hf at 3.13 Å", "Mg3": "8 Ir at 2.70 Å, 2 Hf at 3.13 Å and 4 Mg at 3.13 Å", "Hf": "8 Ir at 2.73 Å and 6 Mg at 3.13 Å", "Ir": "6 Mg (4 at 2.70 and 2 at 2.73 Å), 2 Hf at 2.73 Å and 6 Ir (1 at 3.08, 4 at 3.13 and 1 at 3.18 Å)"}, "lowest_mixture_of_other_formulas": [{"formula": "Mg2HfIr3", "space_group": "Cmmm", "share_of_atoms": 0.75, "formation_energy_eV_per_atom": -0.743, "structure_is_from": "Alexandria"}, {"formula": "MgIr", "space_group": "Cmce", "share_of_atoms": 0.25, "formation_energy_eV_per_atom": -0.401, "structure_is_from": "the Materials Project"}], "energy_above_that_mixture_meV_per_atom": 9}, "notes_on_the_results": {"notes": ["The relaxed crystal is itself among the listed phases, one from Alexandria.", "No lower state came from starting with parallel spins."]}, "run_times": {"relaxation_and_ground_state": ["The learned potential PET-MAD, first guess at the structure, which DFT may not use (8 atoms): 12 s on 4 vCPUs (Intel Xeon).", "Our DFT code, r²SCAN single point, 5 runs (8 atoms): from 8 s (256 k-points, light settings) to 14 s (720 k-points) on 4 vCPUs (AMD EPYC), summing to 55 s.", "Our DFT code, r²SCAN relaxation (8 atoms, 294 k-points, 5 steps): 16 s on 4 vCPUs (AMD EPYC).", "Our DFT code, r²SCAN relaxation (8 atoms, 720 k-points, 4 steps): 10 s on 16 vCPUs (AMD EPYC).", "Our DFT code, r²SCAN single point with band energies (8 atoms, 392 k-points, bands at 186 k-points): 16 s on 4 vCPUs (AMD EPYC).", "Our DFT code, r²SCAN single point with density of states (8 atoms, 245 k-points, 1,960-point k-mesh for the density of states): 12 s on 4 vCPUs (AMD EPYC).", "Our DFT code, r²SCAN+SOC single point with density of states (8 atoms, 245 k-points, 1,960-point k-mesh for the density of states): 20 s on 16 vCPUs (AMD EPYC).", "Together these used 15 vCPU-minutes."]}}